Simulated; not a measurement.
{"formula": "Cs3AsTe3", "space_group": "C2/m", "property": "Bader charges", "method": {"name": "r²SCAN+rVV10, with Bader's analysis of the density", "program": "our DFT code", "known_error": "In our tests on over 100 crystals, our DFT code's and VASP's mean charges of an element differed by 0.01 e in the median, and by about 0.3 e at most, in perchlorates, where our DFT code's match a calculation with all the electrons."}, "notes": ["Sites are numbered by element in the order of the structure's list, and are given only where an element's atoms differ by 0.05 e or more.", "A Bader charge is not an oxidation state: in a salt it's usually smaller, and in an alloy it also counts how the atoms share the space.", "Our own script averages the atoms' charges, and gives any maximum of the density on a bond between two like atoms of a non-metal or metalloid to those atoms.", "The values leave out spin–orbit coupling.", "The remaining notes are on the crystal's structure and ground state.", "The gap in r²SCAN+rVV10 is typically 20 to 30% too narrow, by our tests."], "caution": "The crystal's structure or ground state is in some doubt; see the notes after the results.", "values": {"mean_charges_e": {"Cs": 0.77, "As": 0.1, "Te": -0.8}, "charges_of_unlike_sites_e": {"Te1": -0.74, "Te2": -0.83}, "mean_basin_volumes_Å3": {"Cs": 42.2, "As": 28.7, "Te": 56.0}}, "structure": {"cell": {"a": 10.052, "b": 14.561, "c": 9.552, "beta": 95.25}, "sites": [["Cs", "4g", 0, 0.1769, 0], ["Cs", "4h", 0, 0.2247, 0.5], ["Cs", "4i", 0.3663, 0, 0.1416], ["As", "4i", 0.2044, 0, 0.6565], ["Te", "4i", 0.0453, 0, 0.2878], ["Te", "8j", 0.19, 0.3545, 0.2104]], "relaxed_in": "r²SCAN+rVV10", "starting_structure": "a calculated one from the Alexandria database"}, "ground_state": {"method": "r²SCAN+rVV10", "program": "our DFT code", "energy_above_hull_meV_per_atom": 60, "magnetic_order": "none"}, "notes_on_the_results": {"notes": ["The basins leave out 7% of the cell, where the density is under 0.001 electrons per bohr³.", "The remaining notes are on the crystal's structure and ground state.", "Another structure of this formula, one built by analogy with a form of Cs₃SnTe₃, in space group C2/c, lies 52 meV per atom below the crystal."]}, "run_times": {"this_property": ["Our DFT code, r²SCAN+rVV10 single point with Bader charges (14 atoms, 63 k-points): 23 s on 16 vCPUs (Intel Xeon)."]}}